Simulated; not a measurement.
{"formula": "Sr2ScO4", "space_group": "I4/mmm", "property": "magnetic moments under pressure", "method": {"name": "r²SCAN, from cells of slightly less and more volume with the shape and atoms relaxed, at 0 K", "program": "dft", "known_error": "In our tests of r²SCAN on three strongly magnetic metals, the net moment's fall with pressure was within 12% of the measured one in two of them, but three times too small in YFe₂, and in 29 crystals whose d ln m/d ln V was 1 or more, another meta-GGA found no magnetic order in half, and typically differed by a factor of two in the rest."}, "notes": ["The remaining notes are on the crystal's structure and ground state.", "r²SCAN can give a metal moments that are too large, or that the real one lacks, and can choose the wrong order."], "caution": "Some of these results are doubtful; see the notes after them.", "structure": {"cell": {"a": 4.085, "c": 12.607}, "sites": [["Sr", "4e", 0, 0, 0.3598], ["Sc", "2a", 0, 0, 0], ["O", "4c", 0, 0.5, 0], ["O", "4e", 0, 0, 0.1673]], "relaxed_in": "r²SCAN", "starting_structure": "a calculated one from the Alexandria database"}, "values": {"log_moment_slope_with_log_volume": 0.3, "hydrostatic_bulk_modulus_GPa": 110}, "ground_state": {"method": "r²SCAN", "program": "dft", "energy_above_hull_meV_per_atom": 111, "magnetic_order": "ferromagnetic"}, "notes_on_the_results": {"notes": ["With 2% less and more volume (steps of 0.02 in ln V), and the shape and atoms relaxed, in the same magnetic order, the pressure changes by +2.28 and −2.11 GPa, which is a bulk modulus of 110 GPa. Each 1% of volume changes a by 0.36% and c by 0.28%.", "The integral of the spin density's size, which is 0.17 μB per atom, changes by −0.60% when squeezed and by +0.59% when stretched, so d ln m/d ln V is 0.30. The net moment doesn't change.", "Its elastic constants didn't settle whether the structure is mechanically stable, and these results are for it with its symmetry kept.", "The remaining notes are on the crystal's structure and ground state.", "The crystal's carriers and moments are those of holes in its anions' p bands. A functional without exact exchange spreads such holes too far, and so can a hybrid on the same symmetric structure. A real crystal would probably trap them, on single anions or in bonds between two, and not be a magnetic metal."]}, "run_times": {"this_property": ["r²SCAN relaxation in a fixed cell, 7 runs (7 atoms, 800 k-points, spin-polarised): from 9 s (2 steps) to 13 s (4 steps) on 16 vCPUs (AMD EPYC), summing to 77 s."]}}